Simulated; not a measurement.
{"formula": "CsRbCoI4", "space_group": "P2_1/m", "property": "Bader charges", "method": {"name": "r²SCAN+U+rVV10 (U = 2.3 eV on Co), with Bader's analysis of the density", "program": "our DFT code", "known_error": "In our tests on over 100 crystals, our DFT code's and VASP's mean charges of an element differed by 0.01 e in the median, and by about 0.3 e at most, in perchlorates, where our DFT code's match a calculation with all the electrons."}, "notes": ["A Bader charge is not an oxidation state: in a salt it's usually smaller, and in an alloy it also counts how the atoms share the space.", "Our own script averages the atoms' charges, and gives any maximum of the density on a bond between two like atoms of a non-metal or metalloid to those atoms.", "The values leave out spin–orbit coupling.", "The remaining notes are on the crystal's structure and ground state.", "In our tests on five chlorides and bromides, the gap in r²SCAN with a U was up to 1.5 eV too narrow.", "With spin–orbit coupling a gap in r²SCAN+U+rVV10 is usually too narrow, so it needn't be nearer the real one than the gap without.", "r²SCAN+U+rVV10 can choose the wrong magnetic order, or give one to a crystal that really has none."], "caution": "The crystal's structure or ground state is in some doubt; see the notes after the results.", "structure": {"cell": {"a": 7.403, "b": 8.094, "c": 10.864, "beta": 111.21}, "sites": [["Cs", "2e", 0.1846, 0.25, 0.4071], ["Rb", "2e", 0.3046, 0.25, 0.9659], ["Co", "2e", 0.6796, 0.25, 0.7851], ["I", "2e", 0.8604, 0.25, 0.0422], ["I", "2e", 0.9046, 0.25, 0.649], ["I", "4f", 0.4564, -0.0082, 0.725]], "relaxed_in": "r²SCAN+U+rVV10 (U = 2.3 eV on Co)", "starting_structure": "a calculated one from the Alexandria database"}, "values": {"mean_charges_e": {"Cs": 0.84, "Rb": 0.84, "Co": 0.86, "I": -0.63}, "mean_basin_volumes_Å3": {"Cs": 41.8, "Rb": 30.0, "Co": 15.1, "I": 54.1}}, "ground_state": {"method": "r²SCAN+U+rVV10", "program": "our DFT code", "energy_above_hull_meV_per_atom": 0, "magnetic_order": "antiferromagnetic"}, "notes_on_the_results": {"notes": ["The remaining notes are on the crystal's structure and ground state.", "The ground state's band edges weren't searched for again with spin–orbit coupling, so its gap with that may be too wide."]}, "run_times": {"this_property": ["Our DFT code, r²SCAN+U+rVV10 single point with Bader charges (28 atoms, 36 k-points, spin-polarised): 3.2 min on 16 vCPUs (Intel Xeon)."]}}